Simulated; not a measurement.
{"formula": "Nd4Cu2O7", "space_group": "C2/m", "property": "dielectric response", "method": {"name": "r²SCAN perturbation theory, at 0 K", "program": "our DFT code", "known_error": "In our tests against measurements, in r²SCAN, electronic permittivities under 5, in transition metals' compounds, were typically 10% off (4 crystals), and static ones from 20 to 40 were 16% off (20, mostly measured at room temperature); in oxides with 4f in the core, three electronic ones were within 7% and four static ones under 30 were 1 to 22% off."}, "notes": ["Our six compounds of Cu had electronic permittivities 15 to 38% too high.", "The indices and the reflectance, at normal incidence, hold well below the gap and above the vibrations, and the polarisability is by Clausius and Mossotti's relation. A single permittivity is a mean over directions, and the single index and the reflectance follow from the mean electronic permittivity. The principal indices are listed lowest first, and the birefringence is their spread.", "Tensors have x along a and y in the plane of a and b, and a Born tensor is that of the atom at its site's listed position, with a row for each direction of the field. An element's sites are numbered in the structure's order.", "The listed frequencies are harmonic, at Γ and transverse, with each degenerate set given once. Stability away from Γ wasn't calculated.", "The remaining notes are on the crystal's structure and ground state.", "Nd is calculated as trivalent, with its 4f electrons held in the core, so their moment and levels are left out. Its PAW file is pslibrary's, regenerated with an added f projector that was set by agreement with VASP.", "r²SCAN binds monovalent Cu in oxides too weakly against divalent Cu and the metal, by about 0.1 eV for each Cu atom in our test against measurement. So it makes Cu₂O unstable against CuO and Cu, though the real one is stable.", "r²SCAN puts Cu's and Ag's filled d levels too high, so such a compound's gap is typically 0.8 to 1.5 eV too narrow, and can close."], "structure": {"cell": {"a": 12.765, "b": 3.772, "c": 8.484, "beta": 109.48}, "sites": [["Nd", "4i", 0.3421, 0, 0.6812], ["Nd", "4i", 0.3573, 0, 0.1667], ["Cu", "2a", 0, 0, 0], ["Cu", "2c", 0, 0, 0.5], ["O", "2b", 0, 0.5, 0], ["O", "4i", 0.0093, 0, 0.292], ["O", "4i", 0.2534, 0, 0.8805], ["O", "4i", 0.2747, 0, 0.3846]], "relaxed_in": "r²SCAN", "starting_structure": "a calculated one from the Materials Project"}, "values": {"static_permittivity": 22.2, "electronic_permittivity": 4.98, "ionic_permittivity": 17.3, "refractive_index": 2.23, "principal_refractive_indices": [2.15, 2.271, 2.273], "birefringence": 0.123, "reflectance_below_the_gap": 0.145, "electronic_polarisability_Å3_per_formula_unit": 26.2, "static_permittivity_tensor": [[14.7, 0, -4.3], [0, 20.0, 0], [-4.3, 0, 32.0]], "electronic_permittivity_tensor": [[4.69, 0, -0.17], [0, 5.17, 0], [-0.17, 0, 5.09]], "born_charges_e": [{"site": "Nd1", "mean": 4.05, "tensor": [[3.82, 0, -0.06], [0, 4.16, 0], [-0.06, 0, 4.18]]}, {"site": "Nd2", "mean": 4.11, "tensor": [[4.03, 0, -0.14], [0, 4.28, 0], [-0.17, 0, 4.01]]}, {"site": "Cu1", "mean": 0.77, "tensor": [[-0.12, 0, -0.39], [0, 1.41, 0], [-0.36, 0, 1.02]]}, {"site": "Cu2", "mean": 0.34, "tensor": [[0.39, 0, -0.44], [0, -0.4, 0], [-0.48, 0, 1.04]]}, {"site": "O1", "mean": -2.04, "tensor": [[-1.72, 0, 0.28], [0, -2.3, 0], [0.26, 0, -2.09]]}, {"site": "O2", "mean": -2.27, "tensor": [[-2.08, 0, 0.22], [0, -2.2, 0], [0.25, 0, -2.51]]}, {"site": "O3", "mean": -2.69, "tensor": [[-2.56, 0, 0.1], [0, -2.75, 0], [0.14, 0, -2.75]]}, {"site": "O4", "mean": -2.75, "tensor": [[-2.49, 0, 0.16], [0, -2.84, 0], [0.12, 0, -2.91]]}], "infrared_active_frequencies_cm-1": [62, 85, 95, 106, 110, 110, 117, 128, 193, 215, 233, 271, 286, 337, 351, 362, 418, 487, 519, 612, 629], "permittivity_that_each_adds": [5.54, 0.12, 0.0, 1.55, 0.29, 0.13, 0.89, 0.73, 0.1, 0.71, 1.97, 1.98, 0.08, 1.56, 1.0, 0.06, 0.05, 0.26, 0.01, 0.15, 0.08], "other_optical_frequencies_cm-1": [98, 100, 116, 126, 174, 184, 219, 243, 340, 394, 408, 481, 484, 522, 584], "highest_polar_longitudinal_frequency_cm-1": 659}, "ground_state": {"method": "r²SCAN", "program": "our DFT code", "energy_above_hull_meV_per_atom": 38, "magnetic_order_without_4f_moments": "none"}, "notes_on_the_results": {"notes": ["Of the 17.3 that the ions add to the mean permittivity, 5.54 comes from the vibration at 62 cm⁻¹ (kinetic energy 50% Nd, 29% Cu and 21% O), 1.98 from that at 271 cm⁻¹ (87% O) and 1.97 from that at 233 cm⁻¹ (84% O and 13% Cu). The polar vibrations' mean frequency, weighted by what each adds and taken over inverse squares, is 97 cm⁻¹.", "The lowest optical vibration's kinetic energy is 50% Nd, 29% Cu and 21% O, and the highest one's 82% O and 18% Cu.", "The structure's symmetry forbids piezoelectricity."]}, "run_times": {"this_property": ["Our DFT code, r²SCAN DFPT Γ-point phonons, permittivity and Born charges with their ground state (13 atoms, 108 k-points, 160-point k-mesh for the field's response in a reduced basis): 12 min on 16 vCPUs (AMD EPYC)."]}}